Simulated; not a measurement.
{"formula": "SrPb2PuO6", "space_group": "C2/m", "property": "magnetic ground state among collinear orders", "method": {"name": "r²SCAN", "program": "dft", "known_error": "On compounds of Ce, Yb and the actinides in our tests, it told rightly whether a magnet has a net moment or is an antiferromagnet in 29 of 41, and gave moments to 30 of 43 that have no magnetic order."}, "notes": ["The moments are spins alone, and a site's is that within a sphere whose radius is about 0.4 of its atom's shortest bond.", "A label such as O1 counts that element's sites, in the structure's order.", "The values with spin–orbit coupling rest on a further run, with no atom moved and the spins started along c. All the others leave it out. A small change in an actinide's spin doesn't show that the coupling matters little.", "A partly filled 5f shell has several states in r²SCAN, and a calculation can end in one that is up to 0.1 eV per atom above the lowest, with another gap and another ranking of the magnetic orders.", "The moments on plutonium are the spins alone, without the orbital moment, which opposes the spin and is usually as large or larger. The real moments on plutonium, and their order, may be quite different, or they may vanish.", "r²SCAN puts the filled 5f levels of plutonium too high and the empty ones too low, so the real gap may be much wider than r²SCAN's, as it was by 1.5 to 2 eV in our tests of three dioxides."], "caution": "Some of these results are doubtful; see the notes after them.", "values": {"magnetic_order": "ferromagnetic", "kind_of_order_is_decided_in_this_method": false, "net_moment_μB_per_formula_unit": 2.0, "magnetisation_T": 0.14, "site_moments_μB": {"Pu": 1.84, "O1": -0.11, "O2": -0.03}, "with_spin_orbit": {"sizes_of_spin_moments_μB": {"Pu": 1.68}, "net_spin_moment_μB_per_formula_unit": 1.87}, "without_it_on_the_same_k_points": {"sizes_of_spin_moments_μB": {"Pu": 1.84}, "net_spin_moment_μB_per_formula_unit": 2.0}, "list_of_orders": [{"order": "spins opposed in none of the Pu–Pu pairs at 6.01 Å, all at 6.06 Å, none at 6.37 Å and all at 6.61 Å", "energy_meV_per_magnetic_atom": -0.2}, {"order": "spins opposed in none of the Pu–Pu pairs at 6.01 Å, none at 6.06 Å, all at 6.37 Å and all at 6.61 Å", "energy_meV_per_magnetic_atom": -0.1}, {"order": "parallel spins", "energy_meV_per_magnetic_atom": 0}, {"order": "spins opposed in none of the Pu–Pu pairs at 6.01 Å, all at 6.06 Å, all at 6.37 Å and none at 6.61 Å", "energy_meV_per_magnetic_atom": 0.4}, {"order": "spins opposed in all of the Pu–Pu pairs at 6.01 Å, half at 6.06 Å, half at 6.37 Å and none at 6.61 Å", "energy_meV_per_magnetic_atom": 0.6}]}, "structure": {"cell": {"a": 10.511, "b": 6.014, "c": 6.609, "beta": 124.97}, "sites": [["Sr", "2a", 0, 0, 0], ["Pb", "4i", 0.2437, 0, 0.6722], ["Pu", "2d", 0, 0.5, 0.5], ["O", "4i", 0.2973, 0, 0.2132], ["O", "8j", 0.0803, 0.2534, 0.352]], "relaxed_in": "r²SCAN", "starting_structure": "a calculated one from the Alexandria database"}, "ground_state": {"method": "r²SCAN", "program": "dft", "energy_above_hull_meV_per_atom": 61}, "notes_on_the_results": {"notes": ["By their coarse meshes of k-points, the list's energies can be several meV off.", "The lowest orders that were compared lie within 1 meV per magnetic atom of each other, so in this method the crystal would order only below about 10 K, if at all, unless other pairs of spins couple more strongly.", "The magnetic order is undecided, since the lowest states are too close to rank with confidence. One of them has opposed spins and no net moment, and the values are for another.", "No state is clearly lower than this one, of those found from seven collinear starts. The list's distances and energies, per Pu, are from rougher runs with fewer k-points, on the structure relaxed from parallel spins. With the full k-points, and relaxed only where that promised a gain, the best other state lies 0.2 meV per Pu lower. That is so slight that parallel spins are shown by convention. The gap depends on the order: in r²SCAN and on the same k-points, another state, with opposed spins and no net moment, has a gap that is 0.12 eV wider. The list leaves out further states, from +0.7 up."]}}